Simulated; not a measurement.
{"formula": "Ba4Nb3O12", "space_group": "P6_3mc", "property": "surface energy and work function", "of": {"face": "(1 0 -1 0)", "terminations": ["half a plane of O, with Ba3Nb2O3 at 0.84 Å beneath it as cut", "half a plane of O, with Ba2Nb2O2 at 0.86 Å beneath it as cut"]}, "method": {"name": "r²SCAN on a slab", "program": "dft", "known_error": "In our r²SCAN tests on four faces of Fe and Ni, work functions were 0.25 to 1.0 eV too low, and Fe's mean surface energy matched measurement; other magnets' are untested."}, "notes": ["The slab was started in the crystal's magnetic order, and no other was tried at the face.", "The surface stress is rough: in our test on one face of a metal, it went from 0.8 to 1.9 N/m with the mesh and the thickness.", "The cut leaves half of one plane on each side, and a face that ends in a whole plane can have very different values.", "The cut breaks 23.2 Ba–O (2.72 to 3.34 Å) and 7.1 Nb–O (1.85 to 2.23 Å) bonds per nm², for the two new faces together.", "The slab's two sides differ, so its energy and stress are their means, and any pair of numbers is in the order of the terminations.", "The slab is bare and stoichiometric. A learned potential (PET-OMat) chose its cut and starting positions, from which r²SCAN relaxed it, with its middle held. A reconstruction may have been missed, and no other thickness was tried.", "The remaining notes are on the crystal's structure and ground state.", "r²SCAN can give a metal moments that are too large, or that the real one lacks, and can choose the wrong order."], "caution": "Some of these results are doubtful; see the notes after them.", "values": {"mean_surface_energy_J_per_m2": 0.72, "work_function_eV": [5.78, 6.0], "mean_tensile_surface_stress_averaged_over_directions_N_per_m": -0.1, "outer_atoms_move_out_from_slab_middle_A": [{"O": {"least": -0.35, "greatest": 0.8}}, {"O": {"least": -1.18, "greatest": 0.65}}]}, "structure": {"cell": {"a": 5.837, "c": 19.18}, "sites": [["Ba", "2a", 0, 0, 0], ["Ba", "2b", "1/3", "2/3", 0.137], ["Ba", "2b", "1/3", "2/3", 0.362], ["Ba", "2b", "1/3", "2/3", 0.7364], ["Nb", "2a", 0, 0, 0.295], ["Nb", "2b", "1/3", "2/3", 0.5569], ["Nb", "2b", "1/3", "2/3", 0.9284], ["O", "6c", 0.1632, 0.8368, 0.2509], ["O", "6c", 0.1701, 0.8299, 0.8689], ["O", "6c", 0.1765, 0.8235, 0.6073], ["O", "6c", 0.4974, 0.5026, 0.9859]], "relaxed_in": "r²SCAN", "starting_structure": "a calculated one from the Materials Project", "slab": {"atoms": 114, "thickness_A": 15.2, "surface_cell": {"a": 5.84, "b": 19.18, "gamma": 90.0}}}, "ground_state": {"method": "r²SCAN", "program": "dft", "energy_above_hull_meV_per_atom": 84, "magnetic_order": "ferromagnetic", "kind_of_order_is_decided_in_this_method": false}, "notes_on_the_results": {"notes": ["Relaxing forms new O–O bonds of 1.42 Å.", "It moves O atoms by up to 2.8 Å, so the values are of a face that has rearranged, and may no longer end as it was cut.", "Another cut of this face gives 0.79 J/m², as the mean of its two sides.", "The remaining notes are on the crystal's structure and ground state.", "The magnetic order is undecided, since a rougher run with opposed spins, which are slight within the atomic spheres, ended near or below parallel spins and wasn't followed up.", "The ground state's Fermi level lies about 0.2 eV below a gap of about 3.3 eV, with 2 holes between them for every 38 atoms. The crystal's carriers and moments are those of holes in its anions' p bands. A functional without exact exchange spreads such holes too far, and so can a hybrid on the same symmetric structure. A real crystal would probably trap them, on single anions or in bonds between two, and not be a magnetic metal."]}, "run_times": {"this_property": ["The learned potential PET-OMat, first guess at the structure, which DFT may not use (38 atoms): 10 s on 4 vCPUs (AMD EPYC).", "The learned potential PET-OMat, screening and relaxations of candidate slabs, 6 runs: from 9 s (at most 96 atoms) to 16 min (at most 176 atoms, 8 faces) on 16 vCPUs, summing to 32 min.", "r²SCAN relaxation in a fixed cell (38 atoms, 49 k-points, spin-polarised, cell with vacuum, 5 steps): 6 s on one H100 GPU.", "r²SCAN single point, 2 runs (38 atoms, spin-polarised): 4.8 min (400 k-points) and 6.3 min (100 k-points, cell with vacuum) on 4 vCPUs (Intel Xeon).", "r²SCAN relaxation in a fixed cell, 4 runs (114 atoms, 14 k-points, spin-polarised, cell with vacuum): from 18 min (10 steps) to 43 min (24 steps) on 16 vCPUs (AMD EPYC), summing to 1.8 h.", "r²SCAN single point, 3 runs (114 atoms, 30 k-points, spin-polarised, cell with vacuum): 9.7 to 13 min each on 32 vCPUs (AMD EPYC), summing to 33 min.", "r²SCAN single point, 3 runs (spin-polarised): from 4.8 min (38 atoms, 390 k-points) to 15 min (114 atoms, 30 k-points, cell with vacuum) on 16 vCPUs (AMD EPYC), summing to 27 min.", "Together these used 63 vCPU-hours and 6 s of an H100.", "These runs were for 5 cuts of its faces together."]}}